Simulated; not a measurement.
{"formula": "SrCdOSe", "space_group": "P6_3mc", "property": "refractive index and optical absorption", "method": {"name": "r²SCAN by independent particles, moved to HSE06's gap, without excitons, local fields, phonons or spin–orbit coupling", "program": "dft", "known_error": "In our tests on 54 crystals with direct gaps over 1.2 eV, it missed the refractive index measured below the gap by 3% on average, while Abbe numbers were about a quarter too high, and absorption near the edge was often only half the measured."}, "notes": ["The onsets share the error of HSE06's gap. In our tests on 150 semiconductors to which it gave 1 to 4 eV, HSE06 missed the measured gap by 0.3 eV on average, and was up to about 1 eV too narrow in ionic ones.", "The remaining notes are on the crystal's structure and ground state.", "The gap of an oxide of Zn, Cd, In or tetravalent Sn in r²SCAN is often half the real one."], "caution": "Some of these results are doubtful; see the notes after them.", "values": {"refractive_index_at_long_wavelengths": 2.19, "electronic_permittivity": 4.79, "refractive_index_at_589_nm": 2.33, "refractive_index_at_589_nm_by_polarisation": {"across c": 2.36, "along c": 2.25}, "birefringence_at_long_wavelengths": 0.07, "birefringence_at_589_nm": 0.113, "abbe_number": null, "onset_of_direct_absorption_at_1_per_μm_eV": 2.48, "onset_above_band_gap_eV": 0.03, "onset_of_direct_absorption_at_10_per_μm_eV": 3.59, "direct_absorption_at_589_nm_per_μm": 0, "efficiency_of_an_ideal_solar_cell_0.5_μm_thick_by_direct_absorption_percent": 12.4}, "structure": {"cell": {"a": 4.127, "c": 12.531}, "sites": [["Sr", "2b", "1/3", "2/3", 0], ["Cd", "2a", 0, 0, 0.2227], ["O", "2a", 0, 0, 0.0534], ["Se", "2b", "1/3", "2/3", 0.3157]], "relaxed_in": "r²SCAN", "starting_structure": "a calculated one from the Open Quantum Materials Database"}, "ground_state": {"method": "r²SCAN", "program": "dft", "energy_above_hull_meV_per_atom": 3, "magnetic_order": "none"}, "notes_on_the_results": {"notes": ["Every transition is moved up by 0.48 eV, which makes the least direct gap 2.45 eV, as in HSE06. That is also its band gap.", "The transition across r²SCAN's least direct gap, at Γ, is allowed: its Kane energy 2|p|²/m is 5.28 eV, as a mean over polarisations (7.9 across c and 0.00 along c). That is summed over the 2 transitions within about 0.03 eV of the lowest.", "Some polarisation reaches 1 per μm at 2.46 eV, and at 2.85 eV all of them do, a spread of 0.39 eV. By axis, it is first reached at 2.46 eV across c and 2.85 eV along c.", "Up to 9 eV, the mean ε₂, smoothed by 0.1 eV, has peaks of 6.1 at 5.1 eV, 7.7 at 5.9 eV, 8.3 at 6.9 eV and 6.5 at 7.8 eV.", "The mean index rises by 0.1711 from 656 to 486 nm, for an Abbe number of 7.8, which doesn't count, since the crystal absorbs at or near those wavelengths.", "Sunlight (AM1.5G) offers 6.8 mA/cm² above the band gap of 2.45 eV, of which a film 500 nm thick on a mirror, with no reflection at its front, absorbs 6.3. With only the radiative loss of a perfect absorber with that gap, a film's efficiency would be 12.4%.", "Spin–orbit coupling, which is left out, narrows the least direct gap by 0.13 eV, and may move the onsets by as much."]}, "run_times": {"this_property": ["HSE06 single point (8 atoms, 72 k-points): 11 s on 16 vCPUs (AMD EPYC).", "r²SCAN single point with independent-particle optics (8 atoms, 147 k-points, 97 bands, k·p interpolation between the k-points): 51 s on 4 vCPUs (Intel Xeon).", "r²SCAN single point with independent-particle optics (8 atoms, 147 k-points, 1 k-point for the optics, 25 empty bands): 21 s on 4 vCPUs (Intel Xeon).", "Together these used 7.7 vCPU-minutes."]}}